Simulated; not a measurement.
{"formula": "SrAu2Zn6", "space_group": "P4/mmm", "property": "electric field gradients and quadrupole couplings", "method": {"name": "r²SCAN", "program": "dft", "known_error": "These runs use's own PAW data, which differ from the ground state's."}, "notes": ["The gradients are for atoms at rest. Vzz is the tensor's principal value of largest size. A coupling is the size of eQVzz/h, for the isotope's tabulated quadrupole moment Q (Stone, IAEA, INDC(NDS)-0833, 2021). A site's number counts its element's sites in the structure's order.", "Spin–orbit coupling is left out, which can move the gradients at and beside Au. In our tests it moved some heavy elements' by next to nothing, and Bi's in Bi₂Se₃ by over half."], "caution": "Some of these results are doubtful; see the notes after them.", "structure": {"cell": {"a": 4.203, "c": 9.19}, "sites": [["Sr", "1a", 0, 0, 0], ["Au", "2h", 0.5, 0.5, 0.1512], ["Zn", "1b", 0, 0, 0.5], ["Zn", "1d", 0.5, 0.5, 0.5], ["Zn", "4i", 0, 0.5, 0.3209]], "relaxed_in": "r²SCAN", "starting_structure": "a calculated one from the Alexandria database"}, "values": {"sites": {"Sr": {"Vzz_1e21_V_per_m2": 4.26, "asymmetry": 0.0, "isotope": "87Sr", "quadrupole_coupling_size_MHz": 31.4, "highest_NQR_line_MHz": 5.23}, "Au": {"Vzz_1e21_V_per_m2": -15.4, "asymmetry": 0.0, "Vzz_axis": "along c (towards a neighbouring Au)", "isotope": "197Au", "quadrupole_coupling_size_MHz": 204, "highest_NQR_line_MHz": 102}, "Zn1": {"Vzz_1e21_V_per_m2": 0.64, "asymmetry": 0.0, "isotope": "67Zn", "quadrupole_coupling_size_MHz": 1.9, "highest_NQR_line_MHz": 0.57}, "Zn2": {"Vzz_1e21_V_per_m2": 1.6, "asymmetry": 0.0, "isotope": "67Zn", "quadrupole_coupling_size_MHz": 4.71, "highest_NQR_line_MHz": 1.41}, "Zn3": {"Vzz_1e21_V_per_m2": 2.31, "asymmetry": 0.61, "isotope": "67Zn", "quadrupole_coupling_size_MHz": 6.81, "highest_NQR_line_MHz": 1.92}}}, "ground_state": {"method": "r²SCAN", "program": "dft", "energy_above_hull_meV_per_atom": 72, "magnetic_order": "none"}, "notes_on_the_results": {"notes": ["By Löwdin's projections in the DFT code, Au's d orbitals hold 9.73 electrons, and dxy + dx²−y² − (dxz + dyz)/2 − dz² is +0.01, with z along the axis of Vzz. These counts move charge from anions to cations, so they compare only between sites with like neighbours, and to about 0.03 electron. A positive imbalance makes Vzz more positive, but uneven p orbitals, which aren't counted, often outweigh it.", "The gradient at Au is less sure than the known error says. Those of linear gold(I) were 11 to 38% too small, and those of square-planar gold(III) up to 1.9 mm/s off, most of all where the measured one is near zero.", "At Sr, Zn1, Zn2 and Zn3, a coarser mesh of k-points may change the gradient by up to a quarter, or by 0.04 × 10²¹ V/m² where it is small."]}, "run_times": {"this_property": ["r²SCAN single point with electric field gradients (9 atoms, 2,352 k-points): 65 s on 4 vCPUs (Intel Xeon).", "r²SCAN single point with electric field gradients on a coarser k-mesh as a check (9 atoms, 1,152 k-points): 60 s on 4 vCPUs (Intel Xeon).", "r²SCAN single point (9 atoms, 576 k-points): 30 s on 4 vCPUs (AMD EPYC).", "Together these used 10 vCPU-minutes."]}}